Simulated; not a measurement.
{"formula": "Li3PaPu2Se6", "space_group": "C2/m", "property": "magnetic ground state among collinear orders", "method": {"name": "r²SCAN", "program": "dft", "known_error": "On compounds of Ce, Yb and the actinides in our tests, it told rightly whether a magnet has a net moment or is an antiferromagnet in 29 of 41, and gave moments to 30 of 43 that have no magnetic order."}, "notes": ["The moments are spins alone, and a site's is that within a sphere whose radius is about 0.4 of its atom's shortest bond.", "A label such as Se1 counts that element's sites, in the structure's order.", "The values with spin–orbit coupling rest on a further run, with no atom moved and the spins started along c. All the others leave it out. A small change in an actinide's spin doesn't show that the coupling matters little.", "The polarisation is averaged over about 0.1 eV.", "Few compounds of Pa have been made, so a missing competing phase is likelier than usual.", "A partly filled 5f shell has several states in r²SCAN, and a calculation can end in one that is up to 0.1 eV per atom above the lowest, with another gap and another ranking of the magnetic orders.", "The moments on protactinium and plutonium are the spins alone, without the orbital moment, which opposes the spin and is usually as large or larger. The real moments on protactinium and plutonium, and their order, may be quite different, or they may vanish. With five 5f electrons plutonium's real moment is about 1 μB at most, and with six it is zero, so a larger spin here doesn't mean a larger real moment.", "r²SCAN can give a metal moments that are too large, or that the real one lacks, and can choose the wrong order."], "caution": "Some of these results are doubtful; see the notes after them.", "values": {"magnetic_order": "ferromagnetic", "kind_of_order_is_decided_in_this_method": false, "net_moment_μB_per_formula_unit": 12.0, "magnetisation_T": 0.47, "site_moments_μB": {"Pa": 1.08, "Pu": 5.08, "Se1": -0.05, "Se2": -0.05}, "spin_polarisation_at_fermi_level_percent": 100, "whole_band_gap_of_the_insulating_spin_eV": 2.84, "with_spin_orbit": {"sizes_of_spin_moments_μB": {"Pa": 1.0, "Pu": 4.87}, "net_spin_moment_μB_per_formula_unit": 11.61}, "without_it_on_the_same_k_points": {"sizes_of_spin_moments_μB": {"Pa": 1.08, "Pu": 5.08}, "net_spin_moment_μB_per_formula_unit": 12.0}, "list_of_orders": [{"order": "parallel spins", "energy_meV_per_magnetic_atom": 0}, {"order": "spins opposed in none of the Pu–Pu pairs at 4.16 Å, none of the Pa–Pu pairs at 4.18 Å and all of the Pu–Pu pairs at 6.93 Å", "energy_meV_per_magnetic_atom": 1.3}, {"order": "spins opposed in half of the Pu–Pu pairs at 4.16 Å, half of the Pa–Pu pairs at 4.18 Å and 1/4 of the Pu–Pu pairs at 6.93 Å", "energy_meV_per_magnetic_atom": 16.7}, {"order": "spins opposed in all of the Pu–Pu pairs at 4.16 Å, 1/3 of the Pa–Pu pairs at 4.18 Å and half of the Pu–Pu pairs at 6.93 Å", "energy_meV_per_magnetic_atom": 22}]}, "structure": {"cell": {"a": 7.21, "b": 12.587, "c": 6.927, "beta": 110.35}, "sites": [["Li", "2a", 0, 0, 0], ["Li", "4g", 0, 0.3372, 0], ["Pa", "2d", 0, 0.5, 0.5], ["Pu", "4h", 0, 0.1672, 0.5], ["Se", "4i", 0.2574, 0, 0.7534], ["Se", "8j", 0.247, 0.3379, 0.7577]], "relaxed_in": "r²SCAN", "starting_structure": "a calculated one from the Alexandria database"}, "ground_state": {"method": "r²SCAN", "program": "dft", "energy_above_hull_meV_per_atom": 14}, "notes_on_the_results": {"notes": ["By their coarse meshes of k-points, the list's energies can be several meV off.", "The magnetic order is undecided, since the lowest states are too close to rank with confidence. One of them has opposed spins and no net moment, and the values are for another.", "This is the lowest state found from 18 collinear starts. The list's distances and energies, per Pa or Pu atom, are from rougher runs with fewer k-points, on the structure relaxed from parallel spins. With the full k-points, and relaxed only where that promised a gain, the best other state lies 2.5 meV per Pa or Pu atom higher. The list leaves out further states, from +17.6 up.", "It is a half-metal, with its gap in the minority spin. r²SCAN puts the filled 5f levels of protactinium and plutonium too high and the empty ones too low, which can close a gap, and then makes its magnetic order and spin polarisation unreliable."]}}